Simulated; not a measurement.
{"formula": "Pd2TiIn", "space_group": "Fm-3m", "property": "relaxed structure and ground state", "method": {"name": "optB88-vdW", "program": "VASP 6.6.1", "in_general": "The crystal is relaxed with density functional theory in VASP, a plane-wave PAW code, using optB88-vdW, a nonlocal van der Waals functional, with spin. DFT starts from a learned potential's guess (PET-MAD or PET-OMat) where that lies near the starting structure, and from the starting structure too where the guess goes far. A few collinear magnetic orders are tried wherever a moment survives, and the relaxation keeps the starting symmetry unless such an order lowers it. All this is at 0 K, for perfectly ordered crystals, without zero-point energy, spin–orbit coupling or a Hubbard U. VASP gives the energies, forces and stresses, and our own optimiser moves the atoms and the cell, with the stress corrected for the finite cutoff."}, "values": {"volume_Å3_per_atom": 16.71, "density_g_per_cm3": 9.33, "formation_energy_eV_per_atom": -0.567, "band_gap_eV": 0.0, "magnetic_order": "none"}, "structure": {"cell": {"a": 6.442}, "sites": [["Pd", "8c", 0.25, 0.25, 0.25], ["Ti", "4a", 0, 0, 0], ["In", "4b", 0.5, 0.5, 0.5]], "relaxed_in": "optB88-vdW", "starting_structure": "a calculated one from the Materials Cloud three-dimensional crystals database, as copied in the data set Massive Atomic Diversity", "before_relaxation": {"space_group": "Fm-3m", "cell": {"a": 6.359}, "sites": [["Pd", "8c", 0.25, 0.25, 0.25], ["Ti", "4a", 0, 0, 0], ["In", "4b", 0.5, 0.5, 0.5]]}}, "notes_on_the_results": {"notes": ["Relaxed Pd₂TiIn: space group Fm-3m, 4 atoms in the primitive cell, 16.71 Å³ per atom, 9.33 g/cm³", "Neighbours: Pd has 4 In at 2.79 Å, 4 Ti at 2.79 Å and 6 Pd at 3.22 Å. Ti has 8 Pd at 2.79 Å and 6 In at 3.22 Å. In has 8 Pd at 2.79 Å and 6 Ti at 3.22 Å.", "Formation energy: −0.567 eV per atom, from fcc Pd (space group Fm-3m, ferromagnetic in optB88-vdW, unlike the real metal), hcp Ti (space group P6_3/mmc) and tetragonal In (space group I4/mmm).", "Magnetism: no moments. No lower state came from starting with parallel or opposed spins.", "Band gap (optB88-vdW): none, so it is a metal. The density of states at the Fermi level, averaged over about 0.1 eV, is 0.94 per eV per atom."]}, "run_times": {"this_calculation": ["VASP, optB88-vdW single point, 10 runs (light settings): from 29 s (4 atoms, 7×7×7 k-mesh) to 3.4 min (8 atoms, 256 k-points, spin-polarised) on 16 vCPUs, summing to 13 min.", "The learned potential PET-OMat, finite-difference Hessian to precondition DFT's relaxation, 2 runs (4 atoms): 7 to 8 s each on 4 vCPUs (Intel Xeon).", "VASP, optB88-vdW relaxation, 2 runs (4 atoms, 3 steps): 2.1 min (7×7×7 k-mesh) and 2.6 min (12×12×12 k-mesh) on 16 vCPUs (AMD EPYC).", "VASP, optB88-vdW single point with band energies (4 atoms, 9×9×9 k-mesh, bands at 72 k-points): 76 s on 16 vCPUs (Intel Xeon).", "Together these used 5.0 vCPU-hours."]}}